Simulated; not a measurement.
{"material": "NiAl(110) on B-ended VB₂(0001) (aluminium diboride structure)", "family": "metal films on borides", "design": {"metal": "NiAl(110)", "substrate": "VB2(0001):B"}, "interface": "NiAl(110) on B-ended VB₂(0001) (aluminium diboride structure)", "metal_structure": "caesium chloride", "model": "A clean film on a clean face, at 0 K. It is strained to a common cell with at least six of its atoms to a layer, and never to a smaller one or a multiple of that, even where the two lattices match, so it usually meets the face at many different sites. The work of adhesion is the work to part them, or twice the metal's surface energy if that is less. The contact angle follows from it by the Young–Dupré equation.", "method": "r²SCAN+rVV10 with PAW at 450 eV, in the DFT code. The learned potential PET-MAD searched for the face's reconstruction and the film's placing, and DFT relaxed the lowest that it found, with the ceramic's lower half held and the film's outer layers rigid. There is no dipole correction. Each material's crystal and surface energy, and an insulator's band edges, were calculated once beforehand, and aren't among this design's timed runs.", "check_against_measurements": {"summary": "The work of adhesion was compared with published wetting, mostly read at second hand (Samsonov 1973, Passerone 2006 and 2007, and others). Nearly all is of liquid drops, whose works were divided by 0.78, the median ratio of the liquids' measured tensions to the calculated surface energies. On 18 pairs, changes were 1.21 J/m² off, against 1.36 for predicting none. All 18 were calculated to wet fully, though 13 were measured at over 90°, perhaps on oxidised faces. Each value is then twice the metal's surface energy, whatever the substrate. With one disputed pair, Cu on TiB₂, the method is no better than predicting no change. The height is unchecked. Those pairs are all on TiB₂, ZrB₂ and HfB₂, so the other borides are unchecked, as are films of Sb, Bi and compounds.", "properties": {"work of adhesion": {"bar": "missed, with an error in a change of 1.21 J/m² where at most 0.45 was allowed, and 55% of signs right where 80% were needed", "least_change_taken_as_resolved": "1.3 J/m²"}}}, "warnings": ["The film is perfectly ordered, and none of its elements is let gather at a face. Its contact angle is only formal."], "work_of_adhesion_J_per_m2": 3.59, "work_to_part_J_per_m2": 3.59, "work_to_part_before_sides_relax_J_per_m2": 4.1, "work_to_part_by_PET_MAD_J_per_m2": 2.96, "given_back_as_sides_relax_J_per_m2": {"film": 0.39, "ceramic": 0.12}, "contact_angle_degrees": 37, "metal_surface_energy_J_per_m2": 2.0, "ceramic_surface_energy_mean_of_both_faces_J_per_m2": 3.79, "first_layer_above_highest_ceramic_atom_angstrom": 1.81, "first_layer_to_nearest_ceramic_atom": {"Al–B": {"least_angstrom": 2.15, "mean_angstrom": 2.21, "film_atoms": 7, "film_atoms_near_the_least": 7, "near_means_within_angstrom": 0.35}, "Al–V": {"least_angstrom": 3.52, "mean_angstrom": 3.73, "film_atoms": 7, "film_atoms_near_the_least": 7, "near_means_within_angstrom": 0.35}, "Ni–B": {"least_angstrom": 2.05, "mean_angstrom": 2.08, "film_atoms": 7, "film_atoms_near_the_least": 7, "near_means_within_angstrom": 0.35}, "Ni–V": {"least_angstrom": 2.71, "mean_angstrom": 3.57, "film_atoms": 7, "film_atoms_near_the_least": 1, "near_means_within_angstrom": 0.35}}, "in_the_top_angstrom_of_a_cell_of_the_bare_face": "2 B", "area_angstrom2": 84.8, "film_principal_strains": [0.0577, -0.0081], "angle_as_laid_between_film_shortest_in_plane_bond_and_face_shortest_repeat_degrees": 17.5, "k_mesh": [5, 2, 1], "crystals": ["NiAl is indexed in Pm-3m, with a = 2.857 Å, as DFT relaxed it. It started from the Crystallography Open Database's entry 9008802, which PET-MAD relaxed first."], "structure_relaxed_by_PET_MAD": {"cell_angstrom": [[4.475, 2.584, 0.0], [-10.442, 12.919, 0.0], [0.0, 0.0, 26.322]], "elements": ["B", "B", "B", "B", "B", "B", "B", "B", "B", "B", "B", "B", "B", "B", "B", "B", "B", "B", "B", "B", "B", "B", "V", "V", "V", "V", "V", "V", "V", "V", "V", "V", "V", "B", "B", "B", "B", "B", "B", "B", "B", "B", "B", "B", "B", "B", "B", "B", "B", "B", "B", "B", "B", "B", "B", "V", "V", "V", "V", "V", "V", "V", "V", "V", "V", "V", "B", "B", "B", "B", "B", "B", "B", "B", "B", "B", "B", "B", "B", "B", "B", "B", "B", "B", "B", "B", "B", "B", "V", "V", "V", "V", "V", "V", "V", "V", "V", "V", "V", "Al", "Al", "Al", "Al", "Al", "Al", "Al", "Ni", "Ni", "Ni", "Ni", "Ni", "Ni", "Ni", "Al", "Al", "Al", "Al", "Al", "Al", "Al", "Ni", "Ni", "Ni", "Ni", "Ni", "Ni", "Ni", "Al", "Al", "Al", "Al", "Al", "Al", "Al", "Ni", "Ni", "Ni", "Ni", "Ni", "Ni", "Ni", "Al", "Al", "Al", "Al", "Al", "Al", "Al", "Ni", "Ni", "Ni", "Ni", "Ni", "Ni", "Ni"], "positions_angstrom": [[-7.441, 11.212, 12.988], [-5.954, 8.577, 12.962], [-4.478, 11.196, 12.854], [-4.458, 6.043, 13.028], [-2.999, 8.638, 12.736], [1.52, 6.022, 12.859], [-1.528, 6.063, 12.964], [2.984, 3.393, 12.92], [-0.003, 3.422, 12.858], [-5.99, 13.766, 12.961], [-8.934, 13.803, 12.904], [-5.965, 12.058, 12.856], [-4.453, 9.49, 12.967], [-7.473, 9.452, 12.986], [-2.981, 6.943, 12.924], [-1.506, 9.448, 12.901], [-1.516, 4.311, 12.863], [0.004, 6.91, 12.857], [-0.015, 1.706, 13.016], [1.53, 4.268, 12.959], [-8.961, 12.09, 12.964], [-7.443, 14.617, 12.734], [-7.474, 12.899, 11.346], [-5.965, 10.355, 11.367], [-4.475, 12.9, 11.369], [-4.479, 7.735, 11.35], [-2.969, 10.356, 11.348], [-2.988, 5.167, 11.349], [-1.503, 7.751, 11.353], [-1.486, 2.585, 11.347], [0.001, 5.167, 11.358], [4.478, 2.6, 11.35], [1.504, 2.586, 11.352], [-7.46, 11.194, 9.868], [-5.964, 8.617, 9.868], [-4.476, 11.198, 9.871], [-4.477, 6.03, 9.871], [-2.986, 8.614, 9.854], [1.491, 6.03, 9.868], [-1.49, 6.027, 9.872], [2.983, 3.446, 9.868], [0.0, 3.446, 9.862], [-5.968, 13.78, 9.875], [1.494, 0.861, 9.862], [-5.966, 12.057, 9.871], [-4.474, 9.475, 9.876], [-7.458, 9.478, 9.868], [-2.983, 6.89, 9.869], [-1.494, 9.475, 9.863], [-1.491, 4.306, 9.869], [-0.0, 6.889, 9.863], [0.002, 1.722, 9.87], [1.49, 4.309, 9.872], [-8.953, 12.054, 9.868], [2.986, 1.722, 9.853], [-7.458, 12.919, 8.37], [-5.967, 10.335, 8.37], [-4.475, 12.919, 8.37], [-4.475, 7.751, 8.37], [-2.983, 10.335, 8.37], [-2.983, 5.167, 8.37], [-1.492, 7.751, 8.37], [-1.492, 2.584, 8.37], [0.0, 5.167, 8.37], [0.0, 0.0, 8.37], [1.492, 2.584, 8.37], [-7.46, 11.197, 6.822], [-5.968, 8.613, 6.822], [-4.477, 11.197, 6.822], [-4.477, 6.029, 6.822], [-2.985, 8.613, 6.822], [1.49, 6.029, 6.822], [-1.493, 6.029, 6.822], [2.982, 3.446, 6.822], [-0.002, 3.446, 6.822], [-5.968, 13.78, 6.822], [1.49, 0.862, 6.822], [-5.968, 12.058, 6.821], [-4.476, 9.474, 6.821], [-7.46, 9.474, 6.821], [-2.985, 6.891, 6.821], [-1.493, 9.474, 6.821], [-1.493, 4.307, 6.821], [-0.001, 6.891, 6.821], [-0.001, 1.723, 6.821], [1.49, 4.307, 6.821], [-8.952, 12.058, 6.821], [2.982, 1.723, 6.821], [-7.46, 12.919, 5.5], [-5.969, 10.336, 5.5], [-4.477, 12.919, 5.5], [-4.477, 7.752, 5.5], [-2.985, 10.336, 5.5], [-2.985, 5.168, 5.5], [-1.494, 7.752, 5.5], [-1.494, 2.584, 5.5], [-0.002, 5.168, 5.5], [4.473, 2.584, 5.5], [1.49, 2.584, 5.5], [-3.24, 8.687, 14.866], [-0.542, 7.5, 14.927], [-1.632, 12.342, 14.825], [-7.218, 14.545, 14.865], [-4.348, 13.47, 14.816], [-9.924, 15.728, 14.93], [-8.209, 19.367, 14.926], [-1.019, 9.905, 14.858], [-2.812, 6.313, 14.901], [-3.983, 11.069, 14.851], [-4.949, 15.909, 14.858], [-6.476, 12.161, 14.855], [-7.651, 16.921, 14.905], [-10.435, 18.08, 14.121], [-2.458, 10.504, 16.807], [0.315, 9.412, 16.858], [-5.229, 11.61, 16.854], [-6.296, 16.394, 16.856], [-7.999, 12.72, 16.808], [-9.11, 17.531, 16.818], [-11.794, 18.612, 16.819], [-1.908, 8.096, 16.819], [-9.545, 19.966, 16.821], [-4.702, 9.207, 16.772], [-5.751, 14.014, 16.769], [-2.993, 12.902, 16.801], [-8.548, 15.129, 16.818], [-6.883, 18.756, 16.826], [-3.31, 8.658, 18.802], [-0.54, 7.55, 18.802], [-1.606, 12.349, 18.802], [-7.146, 14.563, 18.802], [-4.376, 13.456, 18.802], [-9.916, 15.67, 18.802], [-8.212, 19.362, 18.802], [-1.073, 9.949, 18.802], [-2.778, 6.258, 18.802], [-3.843, 11.057, 18.802], [-4.909, 15.855, 18.802], [-6.613, 12.164, 18.802], [-7.679, 16.962, 18.802], [-10.449, 18.07, 18.802], [-2.458, 10.503, 20.822], [0.312, 9.396, 20.822], [-5.228, 11.61, 20.822], [-6.294, 16.409, 20.822], [-7.999, 12.718, 20.822], [-9.064, 17.516, 20.822], [-11.834, 18.623, 20.822], [-1.925, 8.104, 20.822], [-9.597, 19.915, 20.822], [-4.696, 9.211, 20.822], [-5.761, 14.01, 20.822], [-2.991, 12.902, 20.822], [-8.531, 15.117, 20.822], [-6.827, 18.808, 20.822]]}, "structure_relaxed_by_DFT": {"cell_angstrom": [[4.475, 2.584, 0.0], [-10.442, 12.919, 0.0], [0.0, 0.0, 26.322]], "elements": ["B", "B", "B", "B", "B", "B", "B", "B", "B", "B", "B", "B", "B", "B", "B", "B", "B", "B", "B", "B", "B", "B", "V", "V", "V", "V", "V", "V", "V", "V", "V", "V", "V", "B", "B", "B", "B", "B", "B", "B", "B", "B", "B", "B", "B", "B", "B", "B", "B", "B", "B", "B", "B", "B", "B", "V", "V", "V", "V", "V", "V", "V", "V", "V", "V", "V", "B", "B", "B", "B", "B", "B", "B", "B", "B", "B", "B", "B", "B", "B", "B", "B", "B", "B", "B", "B", "B", "B", "V", "V", "V", "V", "V", "V", "V", "V", "V", "V", "V", "Al", "Al", "Al", "Al", "Al", "Al", "Al", "Ni", "Ni", "Ni", "Ni", "Ni", "Ni", "Ni", "Al", "Al", "Al", "Al", "Al", "Al", "Al", "Ni", "Ni", "Ni", "Ni", "Ni", "Ni", "Ni", "Al", "Al", "Al", "Al", "Al", "Al", "Al", "Ni", "Ni", "Ni", "Ni", "Ni", "Ni", "Ni", "Al", "Al", "Al", "Al", "Al", "Al", "Al", "Ni", "Ni", "Ni", "Ni", "Ni", "Ni", "Ni"], "positions_angstrom": [[-7.446, 11.212, 12.97], [-5.952, 8.579, 12.947], [-4.472, 11.191, 12.849], [-4.469, 6.042, 13.013], [-3.0, 8.635, 12.731], [1.515, 6.03, 12.847], [-1.534, 6.061, 12.949], [2.983, 3.403, 12.916], [0.005, 3.41, 12.83], [-5.994, 13.767, 12.953], [-8.934, 13.795, 12.877], [-5.971, 12.06, 12.852], [-4.45, 9.485, 12.958], [-7.471, 9.453, 12.97], [-2.986, 6.929, 12.915], [-1.51, 9.454, 12.877], [-1.519, 4.301, 12.848], [-0.009, 6.919, 12.829], [-0.008, 1.706, 13.005], [1.532, 4.27, 12.947], [-8.967, 12.088, 12.947], [-7.444, 14.616, 12.731], [-7.478, 12.903, 11.341], [-5.965, 10.346, 11.378], [-4.478, 12.907, 11.38], [-4.476, 7.748, 11.35], [-2.965, 10.349, 11.341], [-2.991, 5.158, 11.354], [-1.506, 7.746, 11.353], [-1.486, 2.591, 11.353], [-0.001, 5.166, 11.373], [4.474, 2.586, 11.35], [1.504, 2.587, 11.352], [-7.458, 11.192, 9.866], [-5.965, 8.617, 9.866], [-4.476, 11.199, 9.867], [-4.478, 6.026, 9.868], [-2.986, 8.611, 9.853], [1.49, 6.03, 9.862], [-1.49, 6.026, 9.866], [2.983, 3.446, 9.862], [0.001, 3.447, 9.856], [-5.966, 13.777, 9.866], [1.492, 0.859, 9.858], [-5.966, 12.054, 9.867], [-4.476, 9.476, 9.866], [-7.459, 9.477, 9.867], [-2.984, 6.887, 9.862], [-1.493, 9.475, 9.858], [-1.491, 4.304, 9.862], [-0.002, 6.887, 9.856], [0.002, 1.724, 9.868], [1.489, 4.308, 9.866], [-8.952, 12.052, 9.866], [2.985, 1.722, 9.852], [-7.458, 12.919, 8.37], [-5.967, 10.335, 8.37], [-4.475, 12.919, 8.37], [-4.475, 7.751, 8.37], [-2.983, 10.335, 8.37], [-2.983, 5.167, 8.37], [-1.492, 7.751, 8.37], [-1.492, 2.584, 8.37], [0.0, 5.167, 8.37], [0.0, 0.0, 8.37], [1.492, 2.584, 8.37], [-7.46, 11.197, 6.822], [-5.968, 8.613, 6.822], [-4.477, 11.197, 6.822], [-4.477, 6.029, 6.822], [-2.985, 8.613, 6.822], [1.49, 6.029, 6.822], [-1.493, 6.029, 6.822], [2.982, 3.446, 6.822], [-0.002, 3.446, 6.822], [-5.968, 13.78, 6.822], [1.49, 0.862, 6.822], [-5.968, 12.058, 6.821], [-4.476, 9.474, 6.821], [-7.46, 9.474, 6.821], [-2.985, 6.891, 6.821], [-1.493, 9.474, 6.821], [-1.493, 4.307, 6.821], [-0.001, 6.891, 6.821], [-0.001, 1.723, 6.821], [1.49, 4.307, 6.821], [-8.952, 12.058, 6.821], [2.982, 1.723, 6.821], [-7.46, 12.919, 5.5], [-5.969, 10.336, 5.5], [-4.477, 12.919, 5.5], [-4.477, 7.752, 5.5], [-2.985, 10.336, 5.5], [-2.985, 5.168, 5.5], [-1.494, 7.752, 5.5], [-1.494, 2.584, 5.5], [-0.002, 5.168, 5.5], [4.473, 2.584, 5.5], [1.49, 2.584, 5.5], [-3.245, 8.701, 14.868], [-0.47, 7.518, 14.937], [-1.645, 12.314, 14.849], [-7.2, 14.541, 14.869], [-4.336, 13.502, 14.844], [-9.98, 15.717, 14.936], [-8.208, 19.37, 14.922], [-1.05, 9.911, 14.839], [-2.75, 6.345, 14.907], [-3.993, 11.085, 14.844], [-4.91, 15.908, 14.839], [-6.468, 12.148, 14.846], [-7.704, 16.899, 14.909], [-10.445, 18.08, 14.085], [-2.472, 10.498, 16.795], [0.32, 9.435, 16.838], [-5.229, 11.614, 16.848], [-6.296, 16.379, 16.836], [-7.981, 12.734, 16.797], [-9.141, 17.54, 16.799], [-11.756, 18.612, 16.799], [-1.881, 8.086, 16.814], [-9.502, 20.004, 16.842], [-4.718, 9.213, 16.781], [-5.733, 14.016, 16.781], [-2.993, 12.907, 16.807], [-8.571, 15.147, 16.812], [-6.919, 18.73, 16.842], [-3.31, 8.661, 18.782], [-0.539, 7.554, 18.782], [-1.605, 12.352, 18.782], [-7.146, 14.567, 18.782], [-4.375, 13.46, 18.782], [-9.916, 15.674, 18.782], [-8.211, 19.365, 18.782], [-1.072, 9.953, 18.782], [-2.777, 6.262, 18.782], [-3.842, 11.06, 18.782], [-4.908, 15.859, 18.782], [-6.613, 12.168, 18.782], [-7.678, 16.966, 18.782], [-10.449, 18.073, 18.782], [-2.457, 10.507, 20.802], [0.313, 9.399, 20.802], [-5.228, 11.614, 20.802], [-6.293, 16.412, 20.802], [-7.998, 12.721, 20.802], [-9.063, 17.52, 20.802], [-11.834, 18.627, 20.802], [-1.924, 8.108, 20.802], [-9.596, 19.919, 20.802], [-4.695, 9.215, 20.802], [-5.76, 14.013, 20.802], [-2.99, 12.906, 20.802], [-8.531, 15.12, 20.802], [-6.826, 18.812, 20.802]]}, "run_times": ["search of a film's placings with PET-MAD (155 atoms): 84 s on 16 vCPUs (Intel Xeon).", "r²SCAN+rVV10 relaxation of a slab, 5 runs (56 to 155 atoms): 52 to 355 s each on 16 vCPUs (AMD EPYC, Intel Xeon)."]}